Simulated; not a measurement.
{"material": "Ag(001) on MoC(10−10) (tungsten carbide structure)", "family": "metal films on conducting carbides and nitrides", "design": {"metal": "Ag(001)", "substrate": "MoC(10-10)"}, "interface": "Ag(001) on MoC(10−10) (tungsten carbide structure)", "metal_structure": "fcc", "model": "A clean film on a clean face, at 0 K. It is strained to a common cell with at least six of its atoms to a layer, and never to a smaller one or a multiple of that, even where the two lattices match, so it usually meets the face at many different sites. The work of adhesion is the work to part them, or twice the metal's surface energy if that is less. The contact angle follows from it by the Young–Dupré equation.", "method": "r²SCAN+rVV10 with PAW at 450 eV, in the DFT code. The learned potential PET-MAD searched for the face's reconstruction and the film's placing, and DFT relaxed the lowest that it found, with the ceramic's lower half held and the film's outer layers rigid. There is no dipole correction. Each material's crystal and surface energy, and an insulator's band edges, were calculated once beforehand, and aren't among this design's timed runs.", "check_against_measurements": {"summary": "The work of adhesion was compared with published wetting, mostly read at second hand (Samsonov 1980, Xiao 1996, Nicholas 1998, Frage 2002, and others). Nearly all is of liquid drops, whose works were divided by 0.78, the median ratio of the liquids' measured tensions to the calculated surface energies. Only six pairs on these crystals were scored, too few for a verdict. Changes between Ag, Cu, Co and Ni on TiN were 0.89 J/m² off, against 1.68 for predicting none. The one change of substrate was 2.7 J/m² off, against a single doubtful angle for Co on ZrN, so the least change is supported only for a change of metal. On TiN and TiC, Ag, Cu, Co and Sn came out 0.5 to 1.2 J/m² too high. Pairs that reacted in the laboratory or were disputed were left out, though some are allowed here, such as Co on TiC. The angle was not scored, and the height is unchecked. Those six are all on the rock salt structure. Two that were found later, Cu on Mo₂C and Ag on Ti₂SnC, were missed by 0.1 and 0.2 J/m². The second was calculated to wet fully, so its value is just twice silver's surface energy. The other structures are unchecked, as are films of Sb, Bi and compounds.", "properties": {"work of adhesion": {"bar": "missed, with an error in a change of 1.30 J/m² where at most 0.45 was allowed, on 4 independent changes where 8 were needed", "least_change_taken_as_resolved": "1.5 J/m²"}}}, "work_of_adhesion_J_per_m2": 2.41, "work_to_part_J_per_m2": 2.41, "work_to_part_before_sides_relax_J_per_m2": 2.53, "work_to_part_by_PET_MAD_J_per_m2": 1.96, "given_back_as_sides_relax_J_per_m2": {"film": 0.07, "ceramic": 0.06}, "contact_angle_degrees": 31, "metal_surface_energy_J_per_m2": 1.29, "ceramic_surface_energy_mean_of_both_faces_J_per_m2": 3.73, "first_layer_above_highest_ceramic_atom_angstrom": 2.04, "first_layer_to_nearest_ceramic_atom": {"Ag–Mo": {"least_angstrom": 2.88, "mean_angstrom": 3.08, "film_atoms": 9, "film_atoms_near_the_least": 8, "near_means_within_angstrom": 0.35}, "Ag–C": {"least_angstrom": 2.18, "mean_angstrom": 2.25, "film_atoms": 9, "film_atoms_near_the_least": 9, "near_means_within_angstrom": 0.35}}, "in_the_top_angstrom_of_a_cell_of_the_bare_face": "1 C and 1 Mo", "area_angstrom2": 73.6, "film_principal_strains": [0.0339, -0.0473], "angle_as_laid_between_film_shortest_in_plane_bond_and_face_shortest_repeat_degrees": 19.0, "k_mesh": [3, 3, 1], "crystals": ["MoC is indexed in P-6m2, with a = 2.906 Å, c = 2.815 Å, as DFT relaxed it. It started from the Materials Project's entry mp-2305, which PET-MAD relaxed first."], "structure_relaxed_by_PET_MAD": {"cell_angstrom": [[-8.718, 0.0, 0.0], [2.906, -8.445, 0.0], [0.0, 0.0, 27.626]], "elements": ["Mo", "Mo", "Mo", "Mo", "Mo", "Mo", "Mo", "Mo", "Mo", "C", "C", "C", "C", "C", "C", "C", "C", "C", "Mo", "Mo", "Mo", "Mo", "Mo", "Mo", "Mo", "Mo", "Mo", "C", "C", "C", "C", "C", "C", "C", "C", "C", "Mo", "Mo", "Mo", "Mo", "Mo", "Mo", "Mo", "Mo", "Mo", "C", "C", "C", "C", "C", "C", "C", "C", "C", "Mo", "Mo", "Mo", "Mo", "Mo", "Mo", "Mo", "Mo", "Mo", "C", "C", "C", "C", "C", "C", "C", "C", "C", "Ag", "Ag", "Ag", "Ag", "Ag", "Ag", "Ag", "Ag", "Ag", "Ag", "Ag", "Ag", "Ag", "Ag", "Ag", "Ag", "Ag", "Ag", "Ag", "Ag", "Ag", "Ag", "Ag", "Ag", "Ag", "Ag", "Ag", "Ag", "Ag", "Ag", "Ag", "Ag", "Ag", "Ag", "Ag", "Ag"], "positions_angstrom": [[-1.448, -4.221, 5.885], [-4.354, -4.221, 5.885], [-7.26, -4.221, 5.885], [-1.448, -1.406, 5.885], [-4.354, -1.406, 5.885], [-7.26, -1.406, 5.885], [1.458, -7.036, 5.885], [-1.448, -7.036, 5.885], [-4.354, -7.036, 5.885], [-2.902, -2.814, 5.5], [-5.808, -2.814, 5.5], [0.004, -2.814, 5.5], [0.004, -8.444, 5.5], [-2.902, -8.444, 5.5], [-5.808, -8.444, 5.5], [0.004, -5.629, 5.5], [-2.902, -5.629, 5.5], [-5.808, -5.629, 5.5], [0.0, -5.63, 8.004], [-2.906, -5.63, 8.004], [-5.812, -5.63, 8.004], [0.0, -2.815, 8.004], [-2.906, -2.815, 8.004], [-5.812, -2.815, 8.004], [0.0, -0.0, 8.004], [-2.906, -0.0, 8.004], [-5.812, -0.0, 8.004], [-1.453, -4.222, 8.832], [-4.359, -4.222, 8.832], [1.453, -4.222, 8.832], [-1.453, -1.408, 8.832], [-4.359, -1.408, 8.832], [-7.265, -1.408, 8.832], [1.453, -7.037, 8.832], [-1.453, -7.037, 8.832], [-4.359, -7.037, 8.832], [-1.455, -5.63, 10.509], [-4.36, -5.631, 10.507], [1.45, -5.631, 10.507], [-1.455, -2.815, 10.511], [-4.358, -2.816, 10.51], [-7.266, -2.816, 10.508], [-1.453, -0.001, 10.508], [-4.358, -0.001, 10.509], [-7.264, -0.0, 10.508], [-2.907, -4.228, 11.342], [-5.813, -4.232, 11.332], [-0.004, -4.227, 11.336], [-2.907, -1.412, 11.343], [-5.809, -1.412, 11.336], [0.0, -1.408, 11.335], [-0.003, -7.042, 11.334], [-2.904, -7.042, 11.334], [-5.812, -7.042, 11.328], [0.002, -5.636, 13.04], [-2.902, -5.628, 13.043], [-5.816, -5.633, 13.034], [-0.004, -2.816, 13.037], [-2.908, -2.817, 13.056], [-5.809, -2.818, 13.032], [2.908, -8.448, 13.036], [-0.007, -8.449, 13.043], [-2.909, -8.442, 13.042], [-1.457, -4.216, 13.737], [-4.372, -4.238, 13.727], [-7.275, -4.215, 13.71], [-1.45, -1.404, 13.731], [-4.363, -1.427, 13.743], [-7.256, -1.426, 13.72], [1.452, -7.041, 13.686], [-1.456, -7.043, 13.703], [-4.363, -7.046, 13.689], [-3.25, -10.377, 15.761], [-5.38, -12.251, 15.755], [-8.175, -12.697, 15.809], [-4.183, -7.628, 15.811], [-6.414, -9.404, 15.79], [-9.178, -9.875, 15.795], [-2.203, -13.24, 15.798], [-7.36, -6.554, 15.82], [-10.133, -7.069, 15.876], [-1.295, -11.615, 17.912], [-3.817, -12.713, 18.01], [-6.364, -13.769, 17.953], [-2.271, -8.829, 17.944], [-4.81, -9.896, 18.013], [-7.34, -10.978, 17.924], [-3.231, -5.988, 17.941], [-5.766, -7.083, 18.026], [-8.31, -8.17, 17.945], [-3.022, -10.835, 20.088], [-5.605, -11.773, 20.088], [-8.188, -12.711, 20.088], [-3.99, -8.02, 20.088], [-6.574, -8.958, 20.088], [-9.157, -9.896, 20.088], [-2.053, -13.65, 20.088], [-7.542, -6.143, 20.088], [-10.125, -7.082, 20.088], [-1.246, -11.773, 22.126], [-3.829, -12.711, 22.126], [-6.412, -13.65, 22.126], [-2.215, -8.958, 22.126], [-4.798, -9.896, 22.126], [-7.381, -10.835, 22.126], [-3.183, -6.143, 22.126], [-5.766, -7.082, 22.126], [-8.349, -8.02, 22.126]]}, "structure_relaxed_by_DFT": {"cell_angstrom": [[-8.718, 0.0, 0.0], [2.906, -8.445, 0.0], [0.0, 0.0, 27.626]], "elements": ["Mo", "Mo", "Mo", "Mo", "Mo", "Mo", "Mo", "Mo", "Mo", "C", "C", "C", "C", "C", "C", "C", "C", "C", "Mo", "Mo", "Mo", "Mo", "Mo", "Mo", "Mo", "Mo", "Mo", "C", "C", "C", "C", "C", "C", "C", "C", "C", "Mo", "Mo", "Mo", "Mo", "Mo", "Mo", "Mo", "Mo", "Mo", "C", "C", "C", "C", "C", "C", "C", "C", "C", "Mo", "Mo", "Mo", "Mo", "Mo", "Mo", "Mo", "Mo", "Mo", "C", "C", "C", "C", "C", "C", "C", "C", "C", "Ag", "Ag", "Ag", "Ag", "Ag", "Ag", "Ag", "Ag", "Ag", "Ag", "Ag", "Ag", "Ag", "Ag", "Ag", "Ag", "Ag", "Ag", "Ag", "Ag", "Ag", "Ag", "Ag", "Ag", "Ag", "Ag", "Ag", "Ag", "Ag", "Ag", "Ag", "Ag", "Ag", "Ag", "Ag", "Ag"], "positions_angstrom": [[-1.448, -4.221, 5.885], [-4.354, -4.221, 5.885], [-7.26, -4.221, 5.885], [-1.448, -1.406, 5.885], [-4.354, -1.406, 5.885], [-7.26, -1.406, 5.885], [1.458, -7.036, 5.885], [-1.448, -7.036, 5.885], [-4.354, -7.036, 5.885], [-2.902, -2.814, 5.5], [-5.808, -2.814, 5.5], [0.004, -2.814, 5.5], [0.004, -8.444, 5.5], [-2.902, -8.444, 5.5], [-5.808, -8.444, 5.5], [0.004, -5.629, 5.5], [-2.902, -5.629, 5.5], [-5.808, -5.629, 5.5], [0.0, -5.63, 8.004], [-2.906, -5.63, 8.004], [-5.812, -5.63, 8.004], [0.0, -2.815, 8.004], [-2.906, -2.815, 8.004], [-5.812, -2.815, 8.004], [0.0, -0.0, 8.004], [-2.906, -0.0, 8.004], [-5.812, -0.0, 8.004], [-1.453, -4.222, 8.832], [-4.359, -4.222, 8.832], [1.453, -4.222, 8.832], [-1.453, -1.408, 8.832], [-4.359, -1.408, 8.832], [-7.265, -1.408, 8.832], [1.453, -7.037, 8.832], [-1.453, -7.037, 8.832], [-4.359, -7.037, 8.832], [-1.455, -5.631, 10.524], [-4.358, -5.631, 10.521], [1.45, -5.63, 10.52], [-1.455, -2.816, 10.525], [-4.357, -2.816, 10.524], [-7.265, -2.816, 10.521], [-1.454, -0.002, 10.522], [-4.358, -0.001, 10.524], [-7.263, -0.002, 10.521], [-2.907, -4.227, 11.357], [-5.814, -4.229, 11.347], [-0.001, -4.222, 11.353], [-2.905, -1.406, 11.359], [-5.811, -1.41, 11.353], [0.002, -1.404, 11.349], [-0.0, -7.035, 11.348], [-2.906, -7.042, 11.348], [-5.812, -7.038, 11.34], [-0.002, -5.628, 13.037], [-2.905, -5.633, 13.037], [-5.814, -5.633, 13.024], [-0.003, -2.811, 13.028], [-2.906, -2.817, 13.046], [-5.809, -2.822, 13.024], [2.907, -8.443, 13.026], [-0.004, -8.444, 13.039], [-2.906, -8.449, 13.037], [-1.455, -4.209, 13.721], [-4.363, -4.239, 13.711], [-7.276, -4.213, 13.698], [-1.452, -1.398, 13.719], [-4.359, -1.431, 13.731], [-7.254, -1.421, 13.705], [1.452, -7.034, 13.655], [-1.454, -7.042, 13.664], [-4.36, -7.047, 13.657], [-3.24, -10.322, 15.726], [-5.385, -12.247, 15.733], [-8.184, -12.682, 15.776], [-4.201, -7.615, 15.776], [-6.402, -9.416, 15.764], [-9.158, -9.877, 15.764], [-2.209, -13.195, 15.771], [-7.339, -6.52, 15.787], [-10.127, -7.064, 15.84], [-1.297, -11.602, 17.878], [-3.822, -12.716, 17.968], [-6.369, -13.766, 17.904], [-2.264, -8.816, 17.9], [-4.801, -9.892, 17.968], [-7.339, -10.974, 17.888], [-3.233, -5.982, 17.884], [-5.766, -7.081, 17.982], [-8.307, -8.158, 17.886], [-3.024, -10.831, 20.009], [-5.607, -11.77, 20.009], [-8.19, -12.708, 20.009], [-3.993, -8.016, 20.009], [-6.576, -8.955, 20.009], [-9.159, -9.893, 20.009], [-2.056, -13.646, 20.009], [-7.545, -6.14, 20.009], [-10.128, -7.078, 20.009], [-1.248, -11.77, 22.047], [-3.831, -12.708, 22.047], [-6.414, -13.646, 22.047], [-2.217, -8.955, 22.047], [-4.8, -9.893, 22.047], [-7.383, -10.831, 22.047], [-3.186, -6.14, 22.047], [-5.769, -7.078, 22.047], [-8.352, -8.016, 22.047]]}, "run_times": ["search of a film's placings with PET-MAD (108 atoms): 67 s on 16 vCPUs (AMD EPYC).", "r²SCAN+rVV10 relaxation of a slab, 5 runs (36 to 108 atoms): 22 to 196 s each on 16 vCPUs (AMD EPYC)."]}